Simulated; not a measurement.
{"formula": "C6H6S6", "space_group": "P2_1/c", "property": "relaxed structure and formation energy", "method": {"name": "r²SCAN+rVV10", "program": "dft", "known_error": "On molecular and organic crystals with hydrogen in our tests, none with a Hubbard U, it put 14 formation energies 0.1 eV per atom below their measured enthalpies, and made volumes 5% too small, on average. Its competing phases and elements may have used any of our builds. Put on one zero, their energies agreed within 0.13 meV per atom in nine of ten, but about one magnetic run in fifty ended in another state."}, "notes": ["The hull is built from a list of measured and predicted phases of these elements, in the same method. Most of those were relaxed by a learned potential and then loosely by DFT, which in a few left the potential's cell as it was.", "The formation energy leaves out zero-point energy, which matters with so much hydrogen.", "The cohesive energy is relative to free atoms, and not to free molecules.", "An organic compound can lie far above the hull and still keep, since its bonds change only over high barriers.", "The groups are judged by their atoms' distances, and leave out bonds to metals.", "A label such as C1 counts that element's sites, in the structure's order.", "The formation energy is relative to graphite, H₂ molecules and orthorhombic S₈.", "In a crystal of molecules, the gap in r²SCAN+rVV10 was typically 35 to 45% narrower than by G₀W₀ in our tests."], "values": {"formation_energy_eV_per_atom": 0.113, "energy_above_hull_meV_per_atom": 220, "cohesive_energy_eV_per_atom": 4.26, "band_gap_eV": 2.49, "gap_is_direct": true, "least_direct_gap_eV": 2.49, "density_g_per_cm3": 1.89, "volume_Å3_per_atom": 13.2, "magnetic_order": "none", "covalent_groups_of_non_metals_per_formula_unit": {"C6H6S6": 1}, "dimensions_of_bonding": 0, "is_polar": false, "nearest_neighbours_Å": {"C–H": 1.09, "C–S": 1.73}, "neighbours": {"C1": "1 H at 1.10 Å, 1 C at 1.53 Å and 2 S at 1.82 and 1.83 Å", "C2 and C3": "1 H at 1.09 Å, 1 C at 1.34 Å and 1 S at 1.73 to 1.75 Å (C–C–S 126 to 132°)", "H1, H2 and H3": "1 C at 1.09 to 1.10 Å", "S1 and S2": "1 C at 1.75 to 1.83 Å and 1 S at 2.06 Å (C–S–S 99 to 101°)", "S3": "2 C at 1.73 and 1.82 Å (107° apart)"}, "lowest_mixture_of_other_formulas": [{"formula": "CH4", "space_group": "I-43m", "share_of_atoms": 0.417, "formation_energy_eV_per_atom": -0.258, "structure_is_from": "the Materials Project"}, {"formula": "S", "share_of_atoms": 0.333}, {"formula": "C", "share_of_atoms": 0.25}], "energy_above_that_mixture_meV_per_atom": 220}, "measured": ["Measured at 293 K: a = 8.111 Å, b = 6.146 Å, c = 10.242 Å and β = 103.19° (Shimizu et al., Acta Crystallographica C, 1997; COD 2006171). The relaxed volume is 4.4% smaller. In the measured cell, the relaxed fractional coordinates put every atom but H within 0.08 Å of its measured place, and every H within 0.24 Å. A measured place of H is often rough, above all where it was found with X-rays, which hardly see H and put it too near the atom that it is bonded to.", "Measured: volume 13.81 Å³/atom (293 K, diffraction).", "Measured: volume 14.51 Å³/atom (293 K, diffraction)."], "structure": {"cell": {"a": 8.021, "b": 6.016, "c": 10.131, "beta": 103.6}, "sites": [["C", "4e", 0.069, 0.0606, 0.4728], ["C", "4e", 0.3915, 0.7245, 0.5675], ["C", "4e", 0.3991, 0.5741, 0.1252], ["H", "4e", 0.018, 0.2187, 0.4267], ["H", "4e", 0.5028, 0.6164, 0.5933], ["H", "4e", 0.5182, 0.525, 0.1949], ["S", "4e", 0.1356, 0.5904, 0.8376], ["S", "4e", 0.2206, 0.6223, 0.4419], ["S", "4e", 0.2538, 0.1429, 0.606]], "relaxed_in": "r²SCAN+rVV10", "before_relaxation": {"source": "a measured one from the Crystallography Open Database", "space_group": "P2_1/c", "cell": {"a": 8.111, "b": 6.146, "c": 10.242, "beta": 103.19}, "sites": [["C", "4e", 0.0696, 0.057, 0.4742], ["C", "4e", 0.3869, 0.7289, 0.5672], ["C", "4e", 0.3933, 0.5785, 0.1243], ["H", "4e", 0.033, 0.198, 0.437], ["H", "4e", 0.481, 0.635, 0.588], ["H", "4e", 0.492, 0.535, 0.182], ["S", "4e", 0.1374, 0.5923, 0.8424], ["S", "4e", 0.2189, 0.6287, 0.4448], ["S", "4e", 0.2495, 0.1334, 0.6073]]}}, "notes_on_the_results": {"notes": ["DFT reaches this structure both by itself and after a learned potential has taken the relaxation's first steps. No distortion of lower symmetry was looked for, except any that an order of spins or orbitals brings, so the crystal may be unstable against one.", "The strongest bonds, judged by their lengths, form separate C₆H₆S₆ groups, and the shortest contact between those is H–H at 2.34 Å. Between atoms other than H it is S–S at 3.31 Å.", "Another structure of this formula, a measured one (COD 2007879) in space group P2_1/c too, made of separate C₄H₄S₄ molecules, lies 67 meV per atom below the crystal. That structure has a formation energy of 0.046 eV per atom and 13.8 Å³ per atom, and is listed with 48 atoms in its primitive cell. On its own mesh of k-points, that structure's gap is 2.3 eV in r²SCAN+rVV10.", "No moments survive from a start with parallel spins.", "The band gap is direct, at a point near k = (0.5, 0.44, 0). Here k is in the reciprocal axes of the conventional cell."]}, "run_times": {"relaxation_and_ground_state": ["The learned potential PET-MAD, first guess at the structure, which DFT may not use (36 atoms): 29 s on 4 vCPUs (AMD EPYC).", "r²SCAN+rVV10 single point, 2 runs (36 atoms, 24 k-points, spin-polarised): 10 s each on 16 vCPUs (AMD EPYC).", "r²SCAN+rVV10 relaxation, 4 runs (36 atoms): from 6 s (24 k-points, 2 steps) to 22 s (24 k-points, 14 steps) on 16 vCPUs (AMD EPYC), summing to 59 s.", "r²SCAN+rVV10 single point with band energies, 3 runs (36 atoms, 24 k-points): from 8 s (bands at 17 k-points) to 13 s (bands at 62 k-points) on 16 vCPUs (AMD EPYC), summing to 33 s.", "Together these used 32 vCPU-minutes."]}}